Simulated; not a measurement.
{"formula": "ZnIn2Se4", "space_group": "P-42m", "property": "band gap under pressure", "method": {"name": "r²SCAN+rVV10, from cells of slightly less and more volume with the shape and atoms relaxed, at 0 K", "program": "dft", "known_error": "In our tests of r²SCAN on nine mostly stiff crystals without moments, the gap's dE/d ln V was on average 1.0 eV from the measured one and its dE/dP 7 meV per GPa, though a soft crystal's error per GPa can be many times that."}, "notes": ["The remaining notes are on the crystal's structure and ground state.", "The gap in r²SCAN+rVV10 is typically 20 to 30% too narrow, by our tests."], "structure": {"cell": {"a": 5.76, "c": 5.657}, "sites": [["Zn", "1a", 0, 0, 0], ["In", "2f", 0.5, 0, 0.5], ["Se", "4n", 0.2632, 0.2632, 0.2155]], "relaxed_in": "r²SCAN+rVV10", "starting_structure": "a calculated one from the Alexandria database"}, "values": {"gap_slope_with_pressure_meV_per_GPa": 57.4, "gap_slope_with_log_volume_eV": -2.44, "least_direct_gap_slope_with_log_volume_eV": -2.44, "hydrostatic_bulk_modulus_GPa": 42.5}, "ground_state": {"method": "r²SCAN+rVV10", "program": "dft", "energy_above_hull_meV_per_atom": 0, "band_gap_eV": 1.39, "magnetic_order": "none"}, "notes_on_the_results": {"notes": ["With 2% less and more volume (steps of 0.02 in ln V), and the shape and atoms relaxed, the pressure changes by +0.89 and −0.81 GPa, which is a bulk modulus of 42.5 GPa. Each 1% of volume changes a by 0.33% and c by 0.34%.", "The r²SCAN+rVV10 gap changes by +48 meV when squeezed and by −50 meV when stretched, so dE/d ln V is −2.44 eV and dE/dP is 57.4 meV per GPa.", "The gap stays direct, so the least direct gap has nearly the same slope."]}, "run_times": {"this_property": ["r²SCAN+rVV10 relaxation in a fixed cell, 4 runs (7 atoms, 200 k-points): from 8 s (1 step) to 11 s (4 steps) on 16 vCPUs (AMD EPYC), summing to 38 s.", "r²SCAN+rVV10 relaxation in a fixed cell (7 atoms, 200 k-points, 1 step): 11 s on 4 vCPUs (AMD EPYC).", "r²SCAN+rVV10 single point with band energies, 3 runs (7 atoms, 48 k-points, bands at 52 k-points): 9 to 14 s each on 4 vCPUs (AMD EPYC), summing to 33 s.", "Together these used 13 vCPU-minutes."]}}